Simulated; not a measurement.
{"formula": "RbCrI3", "space_group": "C2/c", "property": "a calculation that gave no result", "of": {"calculation": "magnetocrystalline anisotropy", "settings": {"functional": "r2SCAN", "self-consistent": false}}, "method": {"name": "magnetocrystalline anisotropy, for the crystal as relaxed in r²SCAN+U+rVV10 (U = 1 eV on Cr)", "program": "dft"}, "notes": ["The remaining notes are on the crystal's structure and ground state.", "A real form can lie above another if it is made at high pressure or temperature. DFT can also misrank two forms, as r²SCAN puts rutile above anatase, and hcp Co above bcc.", "In our tests on five chlorides and bromides, the gap in r²SCAN with a U was up to 1.5 eV too narrow.", "r²SCAN+U+rVV10 can choose the wrong magnetic order, or give one to a crystal that really has none."], "structure": {"cell": {"a": 13.615, "b": 7.961, "c": 14.181, "beta": 96.84}, "sites": [["Rb", "8f", 0.1607, 0.4783, 0.3681], ["Cr", "4a", 0, 0, 0], ["Cr", "4e", 0, 0.9689, 0.25], ["I", "8f", 0.0832, 0.2173, 0.1439], ["I", "8f", 0.088, 0.2726, 0.6474], ["I", "8f", 0.1713, 0.0138, 0.9144]], "relaxed_in": "r²SCAN+U+rVV10 (U = 1 eV on Cr)", "starting_structure": "a measured one from the Crystallography Open Database"}, "ground_state": {"method": "r²SCAN+U+rVV10", "program": "dft", "energy_above_hull_meV_per_atom": 16, "magnetic_order": "ferrimagnetic"}, "notes_on_the_results": {"notes": ["The anisotropy is not settled, since the spins' response to spin–orbit coupling comes out unstable. An unstable response may be the method's fault, or the calculated collinear order may be no minimum.", "The remaining notes are on the crystal's structure and ground state.", "The crystal's relaxation began in space group C2 with 20 atoms in the primitive cell, and ended within 0.03 Å of the higher symmetry of space group C2/c.", "The crystal lies 16 meV per atom above another structure of this formula, one from our own calculations in space group P2_1/c.", "Its opposed Cr moments are equal, as in an antiferromagnet, and it counts as ferrimagnetic only because no symmetry relates their sites."]}, "run_times": {"this_calculation": ["r²SCAN single point with force-theorem magnetic anisotropy, stopped by an error, 3 runs (20 atoms, 18 k-points, spin-polarised): 3.9 to 6.0 min each on 16 vCPUs (AMD EPYC), summing to 14 min."]}}